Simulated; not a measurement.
{"formula": "La2(SO4)3", "space_group": "R-3c", "property": "electric field gradients and quadrupole couplings", "method": {"name": "r²SCAN", "program": "dft", "known_error": "In our tests on 74 crystals, 83 quadrupole couplings of various elements lay typically 10% from the measured ones, and within 25% four times in five, though small ones can be far off."}, "notes": ["The gradients are for atoms at rest. Vzz is the tensor's principal value of largest size. A coupling is the size of eQVzz/h, for the isotope's tabulated quadrupole moment Q (Stone, IAEA, INDC(NDS)-0833, 2021). A site's number counts its element's sites in the structure's order.", "The remaining notes are on the crystal's structure and ground state.", "The gap in r²SCAN is typically 20 to 30% too narrow, by our tests."], "caution": "The crystal's structure or ground state is in some doubt; see the notes after the results.", "structure": {"cell": {"a": 9.681, "c": 24.652}, "sites": [["La", "12c", 0, 0, 0.1412], ["S", "18e", 0.2809, 0, 0.25], ["O", "36f", 0.0351, 0.2266, 0.9091], ["O", "36f", 0.0233, 0.2053, 0.2016]], "relaxed_in": "r²SCAN", "starting_structure": "a calculated one from the Materials Project"}, "values": {"sites": {"La": {"Vzz_1e21_V_per_m2": 2.83, "asymmetry": 0.0, "Vzz_axis": "along c", "isotope": "139La", "quadrupole_coupling_size_MHz": 14.1, "highest_NQR_line_MHz": 3.02}, "S": {"Vzz_1e21_V_per_m2": 0.32, "asymmetry": 0.06, "isotope": "33S", "quadrupole_coupling_size_MHz": 0.538, "highest_NQR_line_MHz": 0.269}, "O1": {"Vzz_1e21_V_per_m2": 13.8, "asymmetry": 0.01, "isotope": "17O", "quadrupole_coupling_size_MHz": 8.53, "highest_NQR_line_MHz": 2.56}, "O2": {"Vzz_1e21_V_per_m2": 13.8, "asymmetry": 0.01, "isotope": "17O", "quadrupole_coupling_size_MHz": 8.54, "highest_NQR_line_MHz": 2.56}}}, "ground_state": {"method": "r²SCAN", "program": "dft", "energy_above_hull_meV_per_atom": 42, "magnetic_order": "none"}, "notes_on_the_results": {"notes": ["The remaining notes are on the crystal's structure and ground state.", "The crystal lies 42 meV per atom above another structure of this formula, one built by analogy with a form of Pr₂S₃O₁₂, in space group C2/c."]}, "run_times": {"this_property": ["r²SCAN single point with electric field gradients (34 atoms, 4×4×4 k-mesh): 11 s on 16 vCPUs (AMD EPYC)."]}}